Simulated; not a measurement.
{"title": "SiH₂Cl₂(g) + H* → SiH₂Cl* + HCl(g), at a surface Si atom on H-covered 4H-SiC(0001)", "sort": "exchange with a surface group", "process": "epitaxy on 4H-SiC from the vapour, or its doping, pretreatment or contamination", "equation": "SiH₂Cl₂(g) + H* → SiH₂Cl* + HCl(g)", "surface": "H-covered 4H-SiC(0001): the face that ends in Si. Each dangling bond bears H. The site is a surface Si atom. In the equation, * marks a group on the surface.", "molecules": ["dichlorosilane"], "series": [{"series": "exchange with a surface group, as the reaction changes (crystal: 4H-SiC; face: (0001); cover of the other sites: H; at a surface Si atom)", "what_changes": "the reaction", "here": "SiH₂Cl₂(g) + H* → SiH₂Cl* + HCl(g)"}, {"series": "exchange with a surface group, as the crystal changes (reaction: SiH₂Cl₂(g) + H* → SiH₂Cl* + HCl(g); face: (0001); cover of the other sites: H)", "what_changes": "the crystal", "here": "4H-SiC, at a surface Si atom"}, {"series": "exchange with a surface group, as the face changes (reaction: SiH₂Cl₂(g) + H* → SiH₂Cl* + HCl(g); crystal: 4H-SiC; cover of the other sites: H)", "what_changes": "the face", "here": "(0001), at a surface Si atom"}], "method": {"slab": "The slab has 8 atomic layers, and was built at the bulk's r²SCAN+rVV10 lattice constants. Its lowest two layers are held, as is the underside's ending of H. The top's reconstruction and cover were chosen, and weren't tested against others. For this record DFT relaxed all but the 36 held atoms of the slab's 120 (Si₄₈C₄₈H₂₄), in a periodic cell of 10.65 by 10.65 Å at 120° (0.98 nm²) that is 27.5 Å high.", "dft": "Plane-wave PAW DFT in our DFT code, with a cutoff of 510 eV (around which the plane waves fade out), a 2×2 mesh of k-points shifted from Γ by 0.5 and 0.5 of a step, Gaussian smearing of 0.02 eV and a dipole correction. Each gas is one molecule in a box, at the same cutoff. Structures were converged on r²SCAN+rVV10's own forces, to 0.03 eV/Å unless a doubt says otherwise, by our optimiser, in which a learned potential only chooses the next point. Each energy is then a single point with a search for lower electronic states, magnetic ones included. The values in HSE06-D3(BJ), rev-vdW-DF2, RPBE and ωB97M-V are such single points on r²SCAN+rVV10's structures, and not those methods' own minima or saddles. RPBE has no dispersion term, so can put a state that dispersion binds, as it does a large adsorbed molecule, far too high.", "search": "Paths were searched with the potential PET-MAD (PET-MAD-S 1.6, learned from r²SCAN without spin), with D3(BJ) added. From 2 choices of reacting atoms it relaxed 100 poses with the bonds half made, tried to climb from 16 of them to saddles, and drove the bonds from 10 other starts, and found 8 paths, repeats included. The choices were of these sorts: the two bonds swap partners; the molecule's Si atom gives one of its own H atoms to the leaving group, and takes the surface's. 2 of the lowest paths were then tried in DFT. The record gives one that runs downhill from the gas if there is one, and otherwise the lowest, preferring those without side reactions. Each saddle has a negative curvature in DFT, and was followed down on both sides. A lower path, or another reaction altogether, may exist. Any barrier between the gas and the path's start wasn't searched for in DFT.", "clusters": "A value “on a cluster” is the slab's in ωB97M-V, plus the named method's less ωB97M-V's on C3H12Cl2Si2, which is cut from each structure around the reacting atoms, with H on its 9 cut bonds. A gas is its own cluster. Those runs are our DFT code's, all-electron and scalar-relativistic, with the functionals in x2c-TZVPPall with added diffuse functions, and with no counterpoise correction. CCSD(T) is on restricted Hartree–Fock orbitals, with a frozen core and frozen natural orbitals, in x2c-TZVPPall, and MP2 adds the step to x2c-QZVPPall with diffuse functions, without extrapolating. Whatever the cluster leaves out, such as most of a molecule's binding by dispersion, stays the hybrid's. As a test of the cut, the change from r²SCAN+rVV10 to ωB97M-V in the barrier differs by 0.07 eV between cluster and slab, or 2% of that value.", "zero_point_terms": "They are harmonic, from the vibrations of 10 atoms at and around the reacting bonds, with all the others held. Each is for r²SCAN+rVV10's own states, and needn't suit a method whose value is between others.", "warnings": "The optimiser's points go through the program's interface for dynamics, which can warn of a trajectory's energy whenever the search jumps to an unrelated structure. A real change of electronic state at a given structure shows against its single point, and is then listed as a doubt."}, "known_errors": ["This sort of step hasn't been checked against measurements. Where 17 of our saddles' energies from the gas were set against experiments, mostly for small molecules on silicon and metals, r²SCAN+rVV10 was off by 0.38 eV on average (70% of their mean size), and too low in 16. On the same structures the error was 0.30 eV (55%) in rev-vdW-DF2, 0.28 eV (51%) in RPBE.", "In 94 random steps of this kind, a second search with two to four times the tries found a path more than 0.1 eV lower, or one with no barrier, in 6, where barriers averaged 1.0 eV. Six slower ones hadn't ended, and neither search can find a mechanism that wasn't among its routes.", "On our structures, mostly of non-metals, VASP's single points repeated 133 of r²SCAN+rVV10's barriers to 0.008 eV on average (1% of their mean size), and 159 reaction energies to 0.012 eV (1%). A finer k-mesh moved such values by under 0.01 eV on average (under 1%), and by 0.17 eV at most.", "Energies are electronic ones, extrapolated to no smearing, with no zero-point, thermal or entropy terms and no spin–orbit coupling. They hold for this slab and coverage, and the slab's size wasn't varied for this case."], "reacting_bonds": {"site_and_mechanism": "the two bonds swap partners", "bonds_to_form": ["Si121–Si5", "Cl122–H119"], "bonds_to_break": ["Si121–Cl122", "Si5–H119"]}, "outcome": "One saddle was found on the path.", "values": [{"quantity": "barrier", "definition": "The energy of the saddle less that of the path's start.", "eV": {"r²SCAN+rVV10": 3.01, "CCSD(T) on a cluster": 3.35, "HSE06-D3(BJ)": 2.88, "rev-vdW-DF2": 2.87, "RPBE": 3.41, "ωB97M-V": 3.33}, "agreement": "The slab's 4 methods with dispersion span 0.46 eV, or 15% of r²SCAN+rVV10's value.", "zero_point_term_to_add_eV": {"r²SCAN+rVV10": -0.09}}, {"quantity": "saddle's energy from the gas", "definition": "The energy of the saddle less that of the reactants apart. It's negative where the saddle lies below the gas's level.", "eV": {"r²SCAN+rVV10": 2.81, "CCSD(T) on a cluster": 3.1, "HSE06-D3(BJ)": 2.56, "rev-vdW-DF2": 2.67, "RPBE": 3.52, "ωB97M-V": 3.07}, "agreement": "The slab's 4 methods with dispersion agree on the sign, and span 0.51 eV, or 18% of r²SCAN+rVV10's value. RPBE, without dispersion, has the same sign as r²SCAN+rVV10.", "zero_point_term_to_add_eV": {"r²SCAN+rVV10": -0.08}}, {"quantity": "reverse barrier", "definition": "The energy of the saddle less that of the path's end.", "eV": {"r²SCAN+rVV10": 1.88, "CCSD(T) on a cluster": 2.28, "HSE06-D3(BJ)": 1.96, "rev-vdW-DF2": 1.84, "RPBE": 2.08, "ωB97M-V": 2.19}, "agreement": "The slab's 4 methods with dispersion span 0.35 eV, or 19% of r²SCAN+rVV10's value.", "zero_point_term_to_add_eV": {"r²SCAN+rVV10": -0.04}}, {"quantity": "largest rise", "definition": "Each method's own largest rise from one state to a later one, between the reactants and the products, among the states that it calculated. In r²SCAN+rVV10 it's from the path's start to the saddle.", "eV": {"r²SCAN+rVV10": 3.01, "CCSD(T) on a cluster": 3.35, "HSE06-D3(BJ)": 2.88, "rev-vdW-DF2": 2.87, "RPBE": 3.52, "ωB97M-V": 3.33}, "agreement": "The slab's 4 methods with dispersion span 0.46 eV, or 15% of r²SCAN+rVV10's value.", "zero_point_term_to_add_eV": {"r²SCAN+rVV10": -0.09}}, {"quantity": "adsorption energy", "definition": "The energy of the path's start less that of the reactants apart. It's negative where the gas binds, before it reacts. Only places near the reacting sites were searched.", "eV": {"r²SCAN+rVV10": -0.2, "CCSD(T) on a cluster": -0.25, "HSE06-D3(BJ)": -0.32, "rev-vdW-DF2": -0.2, "RPBE": 0.1, "ωB97M-V": -0.26}, "agreement": "The slab's 4 methods with dispersion agree on the sign, and span 0.12 eV, or 60% of r²SCAN+rVV10's value. RPBE, without dispersion, has the opposite sign to r²SCAN+rVV10.", "zero_point_term_to_add_eV": {"r²SCAN+rVV10": 0.01}}, {"quantity": "reaction energy", "definition": "The energy of the products apart less that of the reactants apart. It's negative where the step releases energy. The surface after was relaxed from this path's end, and may not be in its lowest form.", "eV": {"r²SCAN+rVV10": 1.15, "CCSD(T) on a cluster": 1.03, "HSE06-D3(BJ)": 0.84, "rev-vdW-DF2": 1.04, "RPBE": 1.42, "ωB97M-V": 1.09}, "agreement": "The slab's 4 methods with dispersion agree on the sign, and span 0.31 eV, or 27% of r²SCAN+rVV10's value. RPBE, without dispersion, has the same sign as r²SCAN+rVV10.", "zero_point_term_to_add_eV": {"r²SCAN+rVV10": -0.08}}, {"quantity": "reaction energy before anything leaves", "definition": "The energy of the path's end less that of the reactants apart.", "eV": {"r²SCAN+rVV10": 0.93, "CCSD(T) on a cluster": 0.83, "HSE06-D3(BJ)": 0.6, "rev-vdW-DF2": 0.83, "RPBE": 1.44, "ωB97M-V": 0.88}, "agreement": "The slab's 4 methods with dispersion agree on the sign, and span 0.33 eV, or 35% of r²SCAN+rVV10's value. RPBE, without dispersion, has the same sign as r²SCAN+rVV10.", "zero_point_term_to_add_eV": {"r²SCAN+rVV10": -0.04}}, {"quantity": "desorption energy of what leaves", "definition": "The energy of the products apart less that of the path's end. It includes the surface's relaxation afterwards, and no barrier to it was searched for.", "eV": {"r²SCAN+rVV10": 0.21, "CCSD(T) on a cluster": 0.21, "HSE06-D3(BJ)": 0.25, "rev-vdW-DF2": 0.21, "RPBE": -0.02, "ωB97M-V": 0.21}, "agreement": "The slab's 4 methods with dispersion agree on the sign, and span 0.04 eV, or 19% of r²SCAN+rVV10's value.", "zero_point_term_to_add_eV": {"r²SCAN+rVV10": -0.04}}], "rate_constants": {"about": "log₁₀ of rates in s⁻¹ over one saddle at one site, by harmonic transition-state theory. Each takes its method's energies, and r²SCAN+rVV10's quantum vibrations of the atoms that the zero-point terms cover, with those under 50 cm⁻¹ raised to that. The spread is that of the methods with dispersion. It isn't the whole error, since tunnelling, other paths, anharmonic motion and the other atoms' entropy are left out. None is given where a barrier is too low for the theory, or from a molecule that the method binds by under 3kT. They haven't been checked against measurements, and aren't rates of growth or etching.", "tables": [{"of": "From the gas over the saddle. It's for a free site and an ideal gas at 1 Torr, and holds while adsorbed molecules mostly desorb again. None is given where they would mostly fill the site.", "rates": [{"celsius": 1100, "log10_per_second": {"r²SCAN+rVV10": -8.2, "CCSD(T) on a cluster": -9.2, "HSE06-D3(BJ)": -7.2, "rev-vdW-DF2": -7.7, "RPBE": -10.7, "ωB97M-V": -9.1}, "spread_in_decades": 2.0}, {"celsius": 1350, "log10_per_second": {"r²SCAN+rVV10": -6.5, "CCSD(T) on a cluster": -7.4, "HSE06-D3(BJ)": -5.7, "rev-vdW-DF2": -6.0, "RPBE": -8.6, "ωB97M-V": -7.3}, "spread_in_decades": 1.7}, {"celsius": 1600, "log10_per_second": {"r²SCAN+rVV10": -5.2, "CCSD(T) on a cluster": -6.0, "HSE06-D3(BJ)": -4.5, "rev-vdW-DF2": -4.8, "RPBE": -7.1, "ωB97M-V": -5.9}, "spread_in_decades": 1.5}]}]}, "states": {"about": "All of these are r²SCAN+rVV10's, unless a key names another method. An atom's number is its place in the cell, and a bonded neighbour is any atom within about 1.3 times the sum of the covalent radii, which at a saddle can be a mere contact. Energies count from the surface before the step, with any arriving gas far away. An imaginary wavenumber is from DFT's curvature along a direction that the optimiser's model gave, so its size is a lower limit. Stiff vibrations are the harmonic ones above 1300 cm⁻¹, of the atoms around the reacting bonds alone. A slab's gap and edges are those of the whole thin slab at its k-points, surface states and underside included, so they aren't the material's own. Those points omit Γ, so they can overstate even the slab's gap, and serve only to compare states. Where a molecule has no bound empty level, its LUMO is a state of its box. The dipole is the whole cell's, and is positive where its positive end is on top.", "in_order": [{"state": "the surface before the step", "is": "a minimum", "lengths_Å": {"Si5–H119": 1.49}, "stiff_vibrations_per_cm": [2172], "bonded_neighbours_Å": {"Si5": "H119 1.49, C18 1.88, C19 1.88, C15 1.88", "H119": "Si5 1.49"}, "bader_charges_e": {"Si5": 2.86, "H119": -0.69}, "gap_eV": {"r²SCAN+rVV10": 3.15, "HSE06-D3(BJ)": 3.76}, "band_edges_from_the_vacuum_eV": {"r²SCAN+rVV10": {"highest_filled": -6.18, "lowest_empty": -3.02}, "HSE06-D3(BJ)": {"highest_filled": -6.55, "lowest_empty": -2.79}}, "dipole_e_Å": -0.99}, {"state": "the arriving gas", "is": "a molecule of SiH₂Cl₂", "lengths_Å": {"Si121–Cl122": 2.04}, "stiff_vibrations_per_cm": [2268, 2280], "bonded_neighbours_Å": {"Si121": "H124 1.47, H125 1.47, Cl122 2.04, Cl123 2.04", "Cl122": "Si121 2.04"}, "bader_charges_e": {"Si121": 2.91, "Cl122": -0.78}, "homo_lumo_gap_eV": {"r²SCAN+rVV10": 7.38, "HSE06-D3(BJ)": 8.03}}, {"state": "the path's start", "is": "a minimum", "energy_eV": -0.2, "lengths_Å": {"Si121–Si5": 4.36, "Cl122–H119": 3.2, "Si121–Cl122": 2.04, "Si5–H119": 1.49}, "stiff_vibrations_per_cm": [2181, 2260, 2274], "bonded_neighbours_Å": {"Si5": "H119 1.49, C19 1.88, C18 1.88, C15 1.88", "H119": "Si5 1.49", "Si121": "H125 1.47, H124 1.47, Cl123 2.04, Cl122 2.04", "Cl122": "Si121 2.04"}, "bader_charges_e": {"Si5": 2.87, "H119": -0.69, "Si121": 2.9, "Cl122": -0.78, "sum over the atoms from the gas": -0.01}, "gap_eV": {"r²SCAN+rVV10": 3.15, "HSE06-D3(BJ)": 3.75}, "dipole_e_Å": -1.17}, {"state": "the saddle", "is": "a saddle", "energy_eV": 2.81, "lengths_Å": {"Si121–Si5": 2.61, "Cl122–H119": 1.68, "Si121–Cl122": 2.61, "Si5–H119": 2.09}, "angles_deg": {"Cl122–Si121–Si5": 92, "H119–Si5–Si121": 40, "Si121–Cl122–H119": 39, "Si5–H119–Cl122": 171}, "imaginary_wavenumber_per_cm": 983, "stiff_vibrations_per_cm": [1499, 2182, 2293], "bonded_neighbours_Å": {"Si5": "C19 1.87, C15 1.88, C18 1.89, Si121 2.61", "H119": "Cl122 1.68, Si121 1.69", "Si121": "H125 1.47, H124 1.49, H119 1.69, Cl123 2.04, Cl122 2.61, Si5 2.61", "Cl122": "H119 1.68, Si121 2.61"}, "bader_charges_e": {"Si5": 2.4, "H119": -0.34, "Si121": 2.62, "Cl122": -0.51}, "gap_eV": {"r²SCAN+rVV10": 3.11, "HSE06-D3(BJ)": 3.71}, "dipole_e_Å": -1.3}, {"state": "the path's end", "is": "a minimum", "energy_eV": 0.93, "lengths_Å": {"Si121–Si5": 2.42, "Cl122–H119": 1.29, "Si121–Cl122": 4.25, "Si5–H119": 4.86}, "stiff_vibrations_per_cm": [2239, 2251, 2802], "bonded_neighbours_Å": {"Si5": "C19 1.89, C15 1.89, C18 1.90, Si121 2.42", "H119": "Cl122 1.29", "Si121": "H124 1.48, H125 1.48, Cl123 2.08, Si5 2.42", "Cl122": "H119 1.29"}, "bader_charges_e": {"Si5": 2.24, "H119": 0.32, "Si121": 2.01, "Cl122": -0.34}, "gap_eV": {"r²SCAN+rVV10": 3.11, "HSE06-D3(BJ)": 3.71}, "dipole_e_Å": -1.19}, {"state": "the surface after the step", "is": "a minimum", "lengths_Å": {"Si121–Si5": 2.42}, "stiff_vibrations_per_cm": [2238, 2247], "bonded_neighbours_Å": {"Si5": "C15 1.89, C19 1.89, C18 1.90, Si121 2.42", "Si121": "H124 1.48, H125 1.48, Cl123 2.07, Si5 2.42"}, "bader_charges_e": {"Si5": 2.2, "Si121": 2.06}, "gap_eV": {"r²SCAN+rVV10": 3.12, "HSE06-D3(BJ)": 3.72}, "band_edges_from_the_vacuum_eV": {"r²SCAN+rVV10": {"highest_filled": -6.38, "lowest_empty": -3.26}, "HSE06-D3(BJ)": {"highest_filled": -6.77, "lowest_empty": -3.05}}, "dipole_e_Å": -1.1}, {"state": "the leaving gas", "is": "a molecule of HCl", "lengths_Å": {"Cl122–H119": 1.28}, "stiff_vibrations_per_cm": [2974], "bonded_neighbours_Å": {"H119": "Cl122 1.28", "Cl122": "H119 1.28"}, "bader_charges_e": {"H119": 0.29, "Cl122": -0.29}, "homo_lumo_gap_eV": {"r²SCAN+rVV10": 7.77, "HSE06-D3(BJ)": 8.29}}]}, "structures": {"about": "Positions in Å of the reacting groups and the atoms that hold them, with the vacuum along +z. The slab is periodic in its plane, so two bonded atoms may be printed a cell apart. The minima and saddles are r²SCAN+rVV10's.", "the path's start": "Si5 1.78 3.08 15.23; C15 0.89 1.54 14.62; C18 3.55 3.08 14.62; C19 0.89 4.61 14.62; H119 1.78 3.08 16.73; Si121 2.01 2.71 19.57; Cl122 0.51 4.09 19.48; Cl123 2.39 2.22 21.52; H124 1.57 1.49 18.86; H125 3.23 3.30 18.99", "the saddle": "Si5 1.76 3.09 15.29; C15 0.89 1.53 14.69; C18 3.55 3.07 14.69; C19 0.88 4.62 14.67; H119 1.31 3.85 17.18; Si121 2.16 2.53 17.81; Cl122 0.91 4.68 18.58; Cl123 0.91 1.44 18.99; H124 2.71 1.42 16.99; H125 3.33 3.16 18.44", "the path's end": "Si5 1.77 3.08 15.30; C15 0.89 1.54 14.64; C18 3.55 3.07 14.65; C19 0.89 4.61 14.64; H119 0.02 5.25 19.28; Si121 1.94 3.10 17.71; Cl122 0.12 6.52 19.45; Cl123 0.17 2.95 18.80; H124 2.76 1.96 18.18; H125 2.55 4.36 18.18"}, "run_times": ["relaxations with the learned potential PET-MAD and D3(BJ) (120 atoms): 16 s on 8 vCPUs (Intel Xeon).", "search for the step's paths with the learned potential PET-MAD and D3(BJ) (125 atoms): 2,891 s on 16 vCPUs (Intel Xeon).", "r²SCAN+rVV10 relaxation in our DFT code, with the learned potential PET-MAD choosing the steps, 3 runs (120 to 125 atoms): 47 to 105 s each on 16 vCPUs (AMD EPYC, AMD EPYC 9755).", "r²SCAN+rVV10 single point in our DFT code, with a search for lower electronic states, 6 runs (120 to 125 atoms): 75 to 278 s each on 16 vCPUs (AMD EPYC, Intel Xeon).", "r²SCAN+rVV10 relaxation of a molecule in our DFT code, with the learned potential PET-MAD choosing the steps, 2 runs (2 to 5 atoms): 17 to 20 s each on 8 vCPUs (AMD EPYC, AMD EPYC 9755).", "r²SCAN+rVV10 single point of a molecule in our DFT code, with a search for lower electronic states, 2 runs (2 to 5 atoms): 21 to 29 s each on 8 vCPUs (AMD EPYC, AMD EPYC 9755).", "r²SCAN+rVV10 search for saddles and their ends in our DFT code, with the learned potential PET-MAD choosing the steps (125 atoms): 1,016 s on 16 vCPUs (Intel Xeon).", "rev-vdW-DF2 single point of a molecule in our DFT code, with a search for lower electronic states, 2 runs (2 to 5 atoms): 11 to 24 s each on 8 vCPUs (AMD EPYC, AMD EPYC 9755).", "RPBE single point of a molecule in our DFT code, with a search for lower electronic states, 2 runs (2 to 5 atoms): 7 to 13 s each on 8 vCPUs (AMD EPYC, AMD EPYC 9755).", "HSE06-D3(BJ) single point of a molecule in our DFT code, with a search for lower electronic states, 2 runs (2 to 5 atoms): 16 to 18 s each on 8 vCPUs (AMD EPYC, AMD EPYC 9755).", "ωB97M-V single point of a molecule in our DFT code, with a search for lower electronic states, 2 runs (2 to 5 atoms): 42 to 49 s each on 8 vCPUs (AMD EPYC, AMD EPYC 9755).", "rev-vdW-DF2 single point in our DFT code, with a search for lower electronic states (120 atoms): 43 s on 16 vCPUs (AMD EPYC).", "RPBE single point in our DFT code, with a search for lower electronic states (120 atoms): 46 s on 16 vCPUs (AMD EPYC).", "HSE06-D3(BJ) single point in our DFT code, with a search for lower electronic states (120 atoms): 17 s on one H200.", "ωB97M-V single point in our DFT code, with a search for lower electronic states (120 atoms): 32 s on one H200.", "rev-vdW-DF2 single points on 4 structures in our DFT code, with a search for lower electronic states (125 atoms): 214 s on 16 vCPUs (AMD EPYC).", "RPBE single points on 4 structures in our DFT code, with a search for lower electronic states (125 atoms): 307 s on 16 vCPUs (Intel Xeon).", "HSE06-D3(BJ) single points on 4 structures in our DFT code, with a search for lower electronic states (125 atoms): 2,253 s on 16 vCPUs (Intel Xeon).", "ωB97M-V single points on 4 structures in our DFT code, with a search for lower electronic states (125 atoms): 8,258 s on 16 vCPUs (AMD EPYC).", "r²SCAN+rVV10 force constants by finite differences in our DFT code, 5 runs (120 to 125 atoms): 217 to 1,126 s each on 16 vCPUs (AMD EPYC, Intel Xeon).", "r²SCAN+rVV10 force constants by finite differences in our DFT code, 2 runs (2 to 5 atoms): 56 to 58 s each on 8 vCPUs (AMD EPYC, AMD EPYC 9755).", "single points of a molecule or a capped cluster in HSE06-D3(BJ), ωB97M-V, r²SCAN+rVV10, in a triple-zeta basis, in our DFT code, 7 runs (2 to 19 atoms): 3 to 19 s each on 8 vCPUs (AMD EPYC, Intel Xeon).", "CCSD(T) of a molecule or a capped cluster in a triple-zeta basis, with MP2 in a quadruple-zeta one, in our DFT code, 3 runs (2 to 14 atoms): 5 to 40 s each on 8 vCPUs (AMD EPYC, Intel Xeon).", "CCSD(T) of a molecule or a capped cluster in a triple-zeta basis, with MP2 in a quadruple-zeta one, in our DFT code, 4 runs (17 to 19 atoms): 46 to 143 s each on 16 vCPUs (AMD EPYC, Intel Xeon)."]}